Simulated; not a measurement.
{"material": "amorphous SiO₂/largely crystalline HfO₂ with an oxide layer of 75% Ge and 25% Gd", "family": "dipole layers between amorphous silica and largely crystalline hafnia", "design": {"dopant": "Gd", "codopant": "Ge", "share": 75}, "added_cations_1e14_per_cm2": {"Gd": 1.81, "Ge": 5.44}, "method": "Learned potentials made this structure. NEP89 quenched the two films, and PET-MAD relaxed them, and then, with every mass set to 25 u, melted the middle of the stack at 5000 K, held it at 3200 K for 4.5 ps, cooled it to 1400 K in 9 ps and then to 100 K, and relaxed it. r²SCAN in VASP at 420 eV (PAW, Γ point, dipole correction) then relaxed it for up to 12 steps, towards 0.12 eV/Å. Atoms tagged 0 stayed where the potentials put them, and those tagged 2 moved as one body. A threshold shift is the vacuum step of a blank, which is the same stack with a layer of HfO₂, less this stack's. The learned potential is poor for open 4f shells, so it melted Y in place of Gd, and only the DFT relaxation tells the two apart. There Gd is trivalent, with its 4f electrons held in the core, so their levels are left out of the gap. Our DFT code has no PAW file of Eu, Gd or Yb with 4f in the core, so VASP calculated these cells. The undoped ones are our DFT code's.", "check_against_measurements": "This method missed its check: for six elements, differences between mean shifts were 0.32 V off, where 0.25 was allowed and predicting no change gives 0.44. That supports a large change's direction, and not its size. The other quantities are unchecked. Measured with Gd alone, in other stacks: about −0.35 V from a cap of unknown dose, though +0.11 V without the gate's silicon overlayer (Caraveo-Frescas et al., Applied Physics Letters, 2012). No measured shift was compared for Ge.", "limits": "There is no silicon channel, gate metal or fixed charge, and the layer was put at the interface by hand. The potentials have no explicit long-range electrostatics. PET-MAD's energies favour large dipoles more than r²SCAN's do, so it probably exaggerates differences between layers. The slab's free faces can set its gap. The melt's height is fixed by an assumed volume for each oxide, which the added thickness mostly repeats.", "note": "This is one small glass. Its step scatters from glass to glass by 0.6 to 1.2 V, depending on the layer, so only the mean of many is a prediction. A state's shares are of its weight inside VASP's PAW spheres, and another division would give other shares.", "zero_of_the_shifts": "The blank only adds HfO₂ to HfO₂, which should shift nothing, yet its vacuum step lies 0.26 ± 0.05 V from that of the stack with no layer, for an unknown cause. So the zero of these shifts is unsure by about that much, and those from the blank were mostly more negative than the measured ones. This layer's mean shift is negative from the blank and positive from the stack with no layer, so the calculation doesn't show which way it moves a threshold.", "threshold_shift_of_all_cells_V": {"mean": -0.176, "standard_error": 0.08, "cells": 125, "mean_from_the_stack_with_no_layer": 0.092}, "r2SCAN": {"vacuum_step_hafnia_less_silica_eV": -1.233, "slab_gap_eV": 3.825, "highest_filled_state_shares": {"O": 0.94, "Si": 0.0, "Hf": 0.06, "Ge": 0.0, "Gd": 0.0}, "lowest_empty_state_shares": {"O": 0.38, "Si": 0.02, "Hf": 0.3, "Ge": 0.21, "Gd": 0.1}, "threshold_shift_V": -0.624, "largest_force_left_eV_per_angstrom": 0.106, "dopants": {"Gd": {"effective_coordination_number": 5.57, "oxygen_bond_angstrom": 2.32, "share_of_its_oxygens_on_Si": 0.54, "share_of_its_oxygens_on_Hf": 0.62}, "Ge": {"effective_coordination_number": 4.11, "oxygen_bond_angstrom": 1.761, "share_of_its_oxygens_on_Si": 0.26, "share_of_its_oxygens_on_Hf": 0.65}}, "Si_O_Si_bridges": 43, "oxygens_on_one_Si": 10, "O_O_bonds": 0}, "structure_from_the_learned_potentials": {"cell_angstrom": [10.5, 10.5, 29.0], "elements": "O O Si O Si O O O O O Si Si O O O O O O O Si O O Si O O O O O Si O O O O Si O Si O Si O O Si O O O Si O O O Si O Si Si Si Si Si O O O O O O O O O Si Si Si Si O Si O Si Hf O O O Hf Hf O O O O O O Hf Hf O O O O O O O O O O O O O O O Hf Hf O O Hf Hf O O Hf Hf O O O Hf O O Hf Hf Hf O Hf O O O O O Hf O O Hf Hf O Hf O O O O Hf Hf O O Hf Hf Ge O O Gd O Ge O O Ge O O O O O O Ge O Ge O O O Gd Ge", "tags": "00010011011110000011101100110101000001010110010010111111110011111000000011221221212122212111122122222211211112222122112211212112221121111212111211111111111111111111111", "positions_angstrom": [[3.497, 2.172, 6.16], [4.709, 10.22, 8.486], [0.591, 2.062, 8.521], [7.385, 2.534, 8.942], [2.102, 1.363, 6.17], [1.678, 7.81, 5.062], [0.734, 2.037, 10.121], [2.246, 4.779, 12.51], [9.574, 1.588, 8.178], [8.579, 0.733, 10.502], [7.232, 4.002, 9.529], [9.935, 5.229, 10.788], [6.245, 3.859, 10.821], [1.025, 2.388, 5.504], [9.637, 4.157, 6.252], [4.038, 8.484, 5.714], [7.383, 0.137, 8.129], [5.687, 0.768, 6.32], [7.028, 7.102, 12.05], [2.471, 4.774, 10.844], [4.547, 2.404, 15.553], [10.448, 8.305, 8.795], [4.433, 1.029, 9.408], [2.709, 4.324, 16.02], [1.365, 6.654, 7.442], [8.922, 6.267, 7.873], [7.699, 8.079, 9.542], [2.4, 7.959, 9.704], [2.509, 8.99, 5.82], [8.658, 0.784, 15.854], [2.26, 10.498, 5.294], [2.966, 0.783, 10.018], [4.19, 7.248, 8.09], [8.236, 1.189, 8.997], [9.948, 6.637, 5.527], [6.011, 10.142, 7.461], [7.526, 5.428, 5.833], [3.894, 7.286, 9.678], [5.747, 3.474, 6.234], [6.903, 9.63, 11.607], [4.978, 2.168, 6.774], [9.581, 6.739, 10.473], [0.964, 4.974, 10.261], [4.911, 2.234, 8.417], [9.001, 5.64, 6.381], [1.017, 9.205, 15.119], [5.216, 6.1, 6.194], [1.629, 1.094, 7.718], [2.172, 1.907, 10.86], [0.963, 3.523, 7.881], [6.723, 8.156, 10.896], [9.116, 7.389, 9.079], [5.808, 2.542, 11.676], [0.926, 5.416, 13.286], [1.505, 0.109, 15.691], [3.589, 5.824, 10.359], [8.73, 4.371, 10.119], [3.002, 3.295, 10.517], [6.573, 4.87, 8.287], [2.074, 9.091, 7.372], [9.307, 2.796, 13.771], [5.292, 1.337, 10.739], [7.031, 1.737, 12.437], [5.148, 7.99, 10.42], [7.842, 0.407, 11.908], [6.244, 4.941, 6.68], [4.938, 7.596, 6.722], [1.471, 7.997, 8.368], [6.199, 8.6, 6.994], [1.042, 6.544, 5.843], [1.518, 5.007, 5.559], [0.704, 3.779, 6.279], [9.62, 9.307, 19.62], [6.964, 0.89, 17.915], [6.406, 6.381, 22.123], [9.906, 3.858, 21.933], [6.491, 1.399, 19.848], [8.156, 5.266, 22.415], [8.152, 9.145, 23.869], [6.125, 8.84, 17.906], [6.406, 3.857, 21.931], [7.407, 3.101, 19.0], [2.906, 6.381, 22.125], [7.374, 3.207, 15.875], [4.655, 5.267, 22.415], [1.154, 0.018, 22.401], [8.159, 6.706, 23.935], [0.752, 7.705, 19.823], [9.905, 1.138, 22.115], [3.225, 7.335, 15.809], [9.856, 3.423, 16.39], [5.866, 10.358, 15.337], [4.946, 2.743, 19.999], [4.653, 9.146, 23.873], [4.656, 6.705, 23.938], [2.004, 2.586, 18.81], [6.403, 9.109, 21.92], [4.654, 3.892, 23.884], [9.906, 6.384, 22.113], [4.653, 1.45, 23.93], [9.906, 9.112, 21.918], [6.406, 7.856, 23.506], [3.977, 5.626, 16.692], [0.521, 6.799, 16.347], [2.906, 9.107, 21.919], [5.862, 3.616, 14.586], [8.431, 2.286, 17.444], [0.918, 10.468, 20.028], [8.126, 0.065, 20.274], [1.154, 5.266, 22.414], [9.906, 7.854, 23.5], [1.156, 3.892, 23.886], [1.155, 1.45, 23.932], [2.475, 5.67, 18.219], [2.906, 7.855, 23.506], [2.905, 1.133, 22.114], [8.134, 5.216, 20.367], [2.567, 6.944, 19.901], [9.906, 2.6, 23.513], [6.405, 2.599, 23.512], [7.632, 7.982, 15.732], [8.566, 6.952, 17.288], [8.154, 3.892, 23.888], [4.091, 0.316, 17.611], [2.904, 3.857, 21.93], [6.968, 5.982, 17.942], [2.979, 0.497, 15.096], [4.654, 0.017, 22.399], [1.151, 6.705, 23.935], [6.405, 1.133, 22.117], [7.357, 9.77, 16.613], [3.359, 3.824, 19.608], [8.155, 1.45, 23.934], [9.947, 5.981, 19.947], [1.353, 5.207, 20.355], [7.421, 4.497, 13.67], [9.864, 5.415, 18.074], [1.154, 9.145, 23.872], [0.812, 4.863, 16.699], [8.155, 0.02, 22.4], [4.467, 5.512, 20.295], [4.758, 4.375, 18.056], [6.365, 4.801, 19.409], [2.905, 2.599, 23.509], [1.046, 1.147, 18.737], [1.259, 6.954, 13.631], [0.763, 4.491, 14.59], [7.099, 6.617, 14.091], [8.758, 5.721, 15.459], [4.738, 9.529, 18.655], [3.622, 8.254, 18.94], [8.94, 0.085, 13.095], [1.616, 7.587, 15.237], [5.311, 5.427, 15.105], [1.393, 0.212, 17.274], [5.013, 0.004, 20.097], [9.872, 1.541, 18.526], [8.76, 7.506, 19.439], [10.083, 5.181, 12.412], [9.466, 1.184, 14.35], [2.031, 1.724, 12.42], [4.524, 0.702, 15.973], [9.066, 9.094, 17.651], [4.832, 3.036, 12.902], [0.676, 1.256, 14.868], [2.537, 2.756, 14.142], [8.756, 4.031, 14.924]]}, "structure_after_r2SCAN": {"cell_angstrom": [10.5, 10.5, 29.0], "elements": "O O Si O Si O O O O O Si Si O O O O O O O Si O O Si O O O O O Si O O O O Si O Si O Si O O Si O O O Si O O O Si O Si Si Si Si Si O O O O O O O O O Si Si Si Si O Si O Si Hf O O O Hf Hf O O O O O O Hf Hf O O O O O O O O O O O O O O O Hf Hf O O Hf Hf O O Hf Hf O O O Hf O O Hf Hf Hf O Hf O O O O O Hf O O Hf Hf O Hf O O O O Hf Hf O O Hf Hf Ge O O Gd O Ge O O Ge O O O O O O Ge O Ge O O O Gd Ge", "tags": "00010011011110000011101100110101000001010110010010111111110011111000000011221221212122212111122122222211211112222122112211212112221121111212111211111111111111111111111", "positions_angstrom": [[3.497, 2.172, 6.16], [4.709, 10.22, 8.486], [0.591, 2.062, 8.521], [7.384, 2.53, 8.948], [2.102, 1.363, 6.17], [1.678, 7.81, 5.062], [0.735, 2.02, 10.118], [2.316, 4.697, 12.449], [9.574, 1.588, 8.178], [8.583, 0.693, 10.486], [7.235, 3.999, 9.535], [9.965, 5.192, 10.78], [6.278, 3.816, 10.852], [1.025, 2.388, 5.504], [9.637, 4.157, 6.252], [4.038, 8.484, 5.714], [7.383, 0.137, 8.129], [5.687, 0.768, 6.32], [7.033, 6.991, 12.014], [2.502, 4.728, 10.793], [4.784, 2.11, 15.58], [10.448, 8.305, 8.795], [4.443, 1.026, 9.41], [2.894, 4.11, 15.985], [1.365, 6.654, 7.442], [8.922, 6.267, 7.873], [7.705, 8.03, 9.55], [2.401, 7.933, 9.704], [2.509, 8.99, 5.82], [8.848, 0.546, 15.819], [2.26, 10.498, 5.294], [2.98, 0.746, 10.011], [4.19, 7.248, 8.09], [8.236, 1.189, 8.997], [9.948, 6.637, 5.527], [6.011, 10.142, 7.461], [7.526, 5.428, 5.833], [3.896, 7.266, 9.674], [5.747, 3.474, 6.234], [6.932, 9.555, 11.612], [4.978, 2.168, 6.774], [9.621, 6.712, 10.48], [0.988, 4.945, 10.232], [4.911, 2.234, 8.417], [9.001, 5.64, 6.381], [1.143, 8.996, 15.101], [5.216, 6.1, 6.194], [1.629, 1.094, 7.718], [2.178, 1.87, 10.839], [0.963, 3.523, 7.881], [6.728, 8.089, 10.9], [9.132, 7.37, 9.09], [5.869, 2.481, 11.7], [1.003, 5.268, 13.262], [1.678, -0.107, 15.641], [3.612, 5.784, 10.308], [8.739, 4.366, 10.104], [3.02, 3.243, 10.464], [6.573, 4.87, 8.287], [2.074, 9.091, 7.372], [9.476, 2.595, 13.732], [5.316, 1.311, 10.74], [7.081, 1.642, 12.451], [5.148, 7.958, 10.428], [7.891, 0.317, 11.9], [6.244, 4.941, 6.68], [4.938, 7.596, 6.722], [1.471, 7.997, 8.368], [6.199, 8.6, 6.994], [1.042, 6.544, 5.843], [1.518, 5.007, 5.559], [0.704, 3.779, 6.279], [9.849, 8.994, 19.568], [7.191, 0.586, 17.897], [6.636, 5.986, 22.06], [10.136, 3.463, 21.87], [6.701, 1.075, 19.822], [8.386, 4.871, 22.352], [8.382, 8.75, 23.806], [6.364, 8.519, 17.822], [6.636, 3.462, 21.868], [7.573, 2.798, 18.966], [3.136, 5.986, 22.062], [7.557, 2.969, 15.886], [4.885, 4.872, 22.352], [1.384, -0.377, 22.338], [8.389, 6.311, 23.872], [0.985, 7.393, 19.786], [10.135, 0.743, 22.052], [3.337, 7.084, 15.782], [10.051, 3.152, 16.356], [6.067, 10.06, 15.308], [5.119, 2.356, 19.922], [4.883, 8.751, 23.81], [4.886, 6.31, 23.875], [2.217, 2.302, 18.77], [6.633, 8.714, 21.856], [4.884, 3.497, 23.821], [10.136, 5.988, 22.05], [4.883, 1.055, 23.867], [10.136, 8.717, 21.854], [6.636, 7.461, 23.442], [4.12, 5.424, 16.718], [0.651, 6.573, 16.373], [3.136, 8.712, 21.856], [6.013, 3.408, 14.652], [8.618, 2.021, 17.421], [1.126, 10.16, 19.965], [8.362, -0.277, 20.229], [1.384, 4.871, 22.351], [10.136, 7.459, 23.437], [1.386, 3.497, 23.823], [1.385, 1.055, 23.869], [2.635, 5.397, 18.184], [3.136, 7.46, 23.443], [3.134, 0.738, 22.05], [8.36, 4.906, 20.311], [2.775, 6.62, 19.888], [10.135, 2.204, 23.45], [6.635, 2.204, 23.448], [7.884, 7.737, 15.701], [8.814, 6.695, 17.235], [8.384, 3.497, 23.824], [4.267, -0.066, 17.562], [3.134, 3.462, 21.867], [7.23, 5.68, 17.881], [3.161, 0.252, 15.047], [4.884, -0.378, 22.336], [1.38, 6.31, 23.872], [6.635, 0.738, 22.054], [7.577, 9.508, 16.571], [3.6, 3.492, 19.555], [8.385, 1.055, 23.87], [10.167, 5.675, 19.896], [1.571, 4.893, 20.311], [7.536, 4.261, 13.685], [10.066, 5.107, 18.036], [1.384, 8.75, 23.809], [0.981, 4.614, 16.655], [8.385, -0.375, 22.337], [4.703, 5.156, 20.26], [4.958, 4.122, 18.01], [6.601, 4.53, 19.326], [3.135, 2.204, 23.446], [1.229, 0.886, 18.708], [1.31, 6.803, 13.631], [0.914, 4.324, 14.561], [7.222, 6.414, 14.059], [8.952, 5.476, 15.427], [4.964, 9.163, 18.594], [3.906, 7.823, 18.852], [9.027, -0.052, 13.033], [1.723, 7.376, 15.241], [5.476, 5.211, 15.163], [1.571, 0.001, 17.222], [5.261, -0.364, 20.038], [10.064, 1.327, 18.513], [9.009, 7.194, 19.351], [10.137, 5.077, 12.402], [9.642, 0.979, 14.311], [2.05, 1.655, 12.391], [4.71, 0.394, 15.942], [9.284, 8.852, 17.62], [4.91, 2.937, 12.957], [0.853, 1.034, 14.812], [2.729, 2.577, 14.142], [8.922, 3.789, 14.917]]}, "run_times": ["melt and quench of 2 cells with the learned potential PET-MAD, 64 runs (167 atoms): 2,115 to 6,260 s each on 4 vCPUs (AMD EPYC, Intel Xeon).", "r²SCAN relaxation in VASP, 127 runs (167 atoms): 898 to 16,058 s each on 16 vCPUs (AMD EPYC, Intel Xeon).", "HSE06 single point in VASP, 4 runs (167 atoms): 1,691 to 2,529 s each on 16 vCPUs (AMD EPYC).", "r²SCAN relaxation in VASP, with no result as it passed its time limit: 24,004 s on 16 vCPUs (AMD EPYC)."]}